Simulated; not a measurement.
{"material": "amorphous Si₁₃Se₈₇", "family": "selector and phase-change alloys", "design": {"base": "Se", "second": "Si", "second_percent": 13, "third": null, "third_percent": 0, "fourth": null, "fourth_percent": 0}, "nominal_atomic_percent": {"Se": 87.0, "Si": 13.0}, "method": "One cell of this glass, which learned potentials quenched from the melt and DFT then relaxed. One cell's values scatter about the glass's. The melts were cooled under a load, which was chosen to bring six trial glasses near their measured densities. So fast a quench leaves more disorder than a real glass has, and the composition may really crystallise or unmix. VASP then calculated the cells in r²SCAN+rVV10 at one k-point, without spin. A cell counts as relaxed if no force is over 0.15 eV/Å. A learned potential proposes how the ions follow a strain or a field, and directions in which it slides are pinned. That can leave one cell's modulus a fifth too high. The moduli are Voigt's averages, an upper bound. Neighbours are counted within 0.4 Å of the sum of their covalent radii but not across four-membered rings, and their means are over the atoms. The mean bond length averages each kind of bond's median. The formation energy is from the elements' crystals and molecules, whose runs had their own cutoff and k-meshes, with no correction. The electrons' responses are plain r²SCAN's. The spectrum is of independent electrons on a finer mesh, with the empty bands raised by HSE06's shift. Tauc's line is fitted where α is 100,000 to 400,000 per cm. The index is at 1550 nm, from that spectrum alone. The index leaves out the defects' absorption, below the Tauc gap or under 0.25 eV in r²SCAN. A nearly gapless cell's index can be a fifth from the others'.", "check_against_measurements": {"summary": "Against measurements on chalcogenide films and glasses, this method's mean error, and its root-mean-square error in a change, were: density 3% low and 4% (32 cases, and 1 with no value); Young's modulus 14% low and 20% (32 cases); index 7% high and 11% (18 cases); dielectric constant κ 4% high and 24% (8 cases, and 2 with no value); Tauc gap 22% low and 29% (27 cases). Over amorphous materials of all sorts, they were 1% high and 2% for 50 bond lengths, and 1% high and 13% for 53 coordination numbers. Between like materials the Tauc gap did no better than predicting no change. There were too few cases to judge dielectric constant κ. No formation energy or thermal conductivity was compared.", "properties": {"density": {"bar": "met", "least_change_taken_as_resolved": "10%"}, "Young's modulus": {"bar": "missed, with an error in a change of 20%, against a bar of 13% and 44% for predicting no change", "least_change_taken_as_resolved": "22%"}, "refractive index": {"bar": "missed, with an error in a change of 11%, against a bar of 3.5% and 22% for predicting no change", "least_change_taken_as_resolved": "13%"}, "mean bond length": {"bar": "missed, with an error in a change of 2.7% among films, against a bar of 2% and 22% for predicting no change", "least_change_taken_as_resolved": "4%"}, "mean coordination number": {"bar": "missed, with an error in a change of 13% (15% among films), against a bar of 10% and 69% for predicting no change", "least_change_taken_as_resolved": "17%"}}, "failed": {"Tauc gap, between like materials": "an error in a change of 29%, against a bar of 9% and 24% for predicting no change"}}, "atoms_in_the_cell": {"Se": 87, "Si": 13}, "density_g_per_cm3": 3.978, "youngs_modulus_gpa": 13.631, "mean_coordination": 2.26, "mean_bond_length_angstrom": 2.327, "formation_energy_ev_per_atom": -0.105, "static_dielectric_constant": 7.749, "refractive_index": 2.451, "tauc_gap_ev": 1.591, "bulk_modulus_gpa": 10.604, "shear_modulus_gpa": 5.301, "electronic_dielectric_constant": 6.144, "hse06_gap_between_levels_at_gamma_ev": 1.735, "failures": [], "structure_from_the_learned_potential": {"cubic_cell_side_angstrom": 14.454, "positions_angstrom": {"Se": [[1.746, 3.672, 12.522], [11.242, 1.314, 8.413], [8.163, 10.61, 13.984], [3.614, 0.276, 2.233], [2.715, 7.086, 8.239], [14.123, 8.999, 10.547], [10.457, 0.596, 3.953], [7.306, 2.438, 3.389], [14.205, 0.161, 4.47], [13.434, 12.484, 4.187], [3.639, 13.398, 12.985], [1.475, 10.329, 12.933], [11.153, 0.547, 11.8], [10.372, 4.509, 3.458], [12.599, 2.654, 14.075], [5.547, 9.673, 7.837], [5.072, 11.55, 1.496], [0.272, 0.365, 11.267], [9.109, 3.607, 10.26], [12.468, 4.653, 7.581], [0.475, 8.202, 4.999], [7.812, 9.694, 3.16], [3.379, 9.083, 13.665], [9.082, 4.038, 1.39], [11.171, 9.757, 8.307], [13.892, 11.452, 6.307], [3.998, 8.167, 2.531], [6.123, 12.453, 5.092], [5.646, 2.476, 8.662], [2.805, 13.377, 3.897], [1.553, 12.278, 6.779], [1.536, 6.45, 3.898], [11.135, 9.502, 12.506], [5.212, 7.53, 10.922], [8.323, 4.129, 6.598], [9.566, 8.237, 7.586], [4.768, 5.066, 6.054], [0.767, 5.764, 12.817], [8.543, 12.116, 5.349], [6.829, 6.978, 14.417], [12.348, 4.798, 0.438], [1.521, 3.884, 6.477], [5.095, 0.606, 11.922], [9.433, 14.114, 5.953], [2.388, 0.195, 14.405], [10.955, 11.154, 1.933], [2.847, 10.383, 9.946], [12.818, 3.613, 11.073], [4.195, 3.806, 2.45], [0.127, 9.893, 0.33], [10.534, 7.281, 5.664], [9.256, 12.723, 9.393], [3.981, 4.212, 13.044], [14.091, 2.976, 7.506], [12.944, 1.338, 1.624], [9.197, 4.372, 12.483], [3.678, 5.242, 0.661], [4.378, 9.409, 4.514], [1.495, 11.106, 1.889], [7.933, 0.256, 9.687], [6.195, 11.564, 11.095], [12.238, 1.511, 5.078], [6.006, 1.562, 5.216], [7.95, 13.364, 2.087], [1.299, 0.031, 7.618], [2.445, 2.325, 2.869], [10.013, 7.608, 1.233], [13.146, 8.525, 3.417], [12.806, 12.393, 9.52], [7.441, 3.304, 13.608], [7.034, 14.052, 14.429], [7.133, 6.195, 3.597], [9.356, 8.076, 11.887], [12.923, 7.99, 12.295], [11.311, 12.643, 0.082], [6.322, 6.323, 9.202], [2.082, 14.404, 9.854], [4.795, 13.367, 8.406], [3.647, 3.634, 9.263], [13.126, 8.392, 8.516], [13.847, 12.67, 11.621], [8.546, 1.127, 13.614], [11.308, 9.269, 4.582], [0.51, 4.39, 4.376], [13.308, 13.727, 0.597], [0.082, 5.646, 0.599], [12.641, 5.583, 9.755]], "Si": [[4.382, 5.536, 8.242], [8.687, 11.219, 1.679], [4.077, 8.603, 9.248], [6.162, 3.331, 6.587], [8.291, 4.316, 4.317], [11.035, 2.375, 10.415], [4.846, 11.284, 9.263], [8.625, 8.352, 14.027], [3.415, 9.999, 1.312], [8.233, 6.2, 1.598], [11.128, 13.93, 9.779], [6.004, 13.693, 10.339], [5.856, 10.838, 3.523]]}}, "structure_relaxed_by_dft": {"cubic_cell_side_angstrom": 14.455, "positions_angstrom": {"Se": [[1.913, 3.567, 12.516], [11.35, 1.257, 8.399], [8.232, 10.737, 13.999], [3.395, 0.335, 2.088], [2.646, 7.111, 8.297], [14.294, 8.949, 10.593], [10.347, 0.471, 3.928], [7.193, 2.555, 3.098], [14.152, 0.087, 4.501], [13.455, 12.374, 4.311], [3.68, 13.371, 12.925], [1.47, 10.3, 12.993], [11.339, 0.658, 11.829], [10.391, 4.468, 3.334], [12.557, 2.781, 14.105], [5.636, 9.572, 8.021], [5.027, 11.561, 1.491], [0.32, 0.277, 11.208], [9.39, 3.723, 10.124], [12.558, 4.583, 7.566], [0.461, 8.098, 5.039], [7.876, 9.892, 3.239], [3.327, 9.005, 13.745], [9.155, 4.103, 1.262], [11.134, 9.112, 8.667], [14.057, 11.339, 6.406], [3.992, 8.155, 2.587], [5.859, 12.553, 5.109], [5.547, 2.48, 8.446], [2.598, 13.429, 3.738], [1.719, 12.243, 6.707], [1.426, 6.384, 3.795], [11.341, 9.48, 12.597], [5.034, 7.451, 11.079], [8.278, 4.002, 6.422], [10.09, 7.233, 7.894], [4.794, 5.291, 6.052], [1.079, 5.725, 12.727], [8.107, 12.351, 5.966], [6.879, 7.091, 14.379], [12.518, 4.999, 0.345], [1.493, 3.8, 6.249], [5.094, 0.655, 11.902], [8.942, 0.032, 5.847], [2.258, 0.093, 14.242], [10.977, 11.28, 1.984], [2.873, 10.434, 9.993], [13.09, 3.593, 11.022], [3.918, 3.781, 2.589], [0.075, 9.86, 0.352], [9.749, 7.766, 5.53], [9.291, 12.76, 9.632], [4.17, 3.935, 13.238], [14.131, 2.854, 7.384], [12.686, 1.521, 1.709], [9.251, 4.462, 12.351], [3.834, 5.201, 0.69], [4.438, 9.423, 4.537], [1.433, 11.083, 1.917], [7.991, 0.306, 9.673], [6.219, 11.642, 11.178], [12.131, 1.367, 5.105], [5.724, 1.79, 4.862], [7.901, 13.477, 2.114], [1.347, 14.394, 7.593], [2.074, 2.384, 2.634], [10.06, 7.706, 1.259], [13.06, 8.636, 3.636], [12.742, 12.265, 9.631], [7.536, 3.218, 13.309], [6.976, 14.151, 0.015], [7.186, 6.25, 3.541], [9.456, 8.212, 11.921], [13.024, 7.867, 12.243], [11.367, 12.719, 0.115], [6.153, 6.173, 9.425], [2.151, 14.268, 9.831], [4.889, 13.337, 8.393], [3.481, 3.505, 8.999], [13.413, 8.378, 8.472], [13.847, 12.621, 11.683], [8.629, 1.046, 13.553], [11.328, 9.381, 5.033], [0.302, 4.37, 4.261], [13.265, 13.914, 0.769], [0.327, 5.657, 0.501], [13.008, 5.565, 9.664]], "Si": [[4.278, 5.519, 8.263], [8.711, 11.362, 1.7], [4.045, 8.584, 9.355], [6.051, 3.414, 6.386], [8.279, 4.289, 4.154], [11.267, 2.425, 10.364], [4.908, 11.28, 9.328], [8.683, 8.48, 14.056], [3.38, 9.985, 1.368], [8.285, 6.263, 1.534], [11.196, 13.951, 9.863], [6.055, 13.746, 10.34], [5.851, 10.908, 3.528]]}}, "run_times": ["melt and quench on a learned NEP in LAMMPS, and an anneal on PET-MAD-S 1.6, 6 runs (100 atoms): 997 to 1,093 s each on 4 vCPUs (AMD EPYC).", "r²SCAN+rVV10 relaxation in VASP, 6 runs (100 atoms): 405 to 2,034 s each on 16 vCPUs (AMD EPYC, Intel Xeon).", "r²SCAN response to a field in VASP, 4 runs (100 atoms): 1,431 to 2,639 s each on 16 vCPUs (AMD EPYC, Intel Xeon).", "r²SCAN+rVV10 force constants in VASP, 4 runs (100 atoms): 411 to 776 s each on 16 vCPUs (AMD EPYC, Intel Xeon).", "r²SCAN+rVV10 elastic constants in VASP, 6 runs (100 atoms): 743 to 1,345 s each on 16 vCPUs (AMD EPYC, Intel Xeon).", "HSE06 levels in VASP, 4 runs (100 atoms): 155 to 284 s each on 16 vCPUs (AMD EPYC, Intel Xeon).", "r²SCAN optical spectrum in VASP, 4 runs (100 atoms): 362 to 965 s each on 16 vCPUs (AMD EPYC, Intel Xeon)."]}